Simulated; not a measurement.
{"formula": "Sc3Te", "space_group": "Cmcm", "property": "Bader charges", "method": {"name": "r²SCAN, with Bader's analysis of the density", "program": "our DFT code", "known_error": "In our tests on over 100 crystals, our DFT code's and VASP's mean charges of an element differed by 0.01 e in the median, and by about 0.3 e at most, in perchlorates, where our DFT code's match a calculation with all the electrons."}, "notes": ["Sites are numbered by element in the order of the structure's list, and are given only where an element's atoms differ by 0.05 e or more.", "A Bader charge is not an oxidation state: in a salt it's usually smaller, and in an alloy it also counts how the atoms share the space.", "Our own script averages the atoms' charges, and gives any maximum of the density on a bond between two like atoms of a non-metal or metalloid to those atoms.", "Electrons between the atoms, as in an electride, count as an atom's unless the density has a maximum there.", "The values leave out spin–orbit coupling."], "caution": "The crystal's structure or ground state is in some doubt; see the notes after the results.", "values": {"mean_charges_e": {"Sc": 0.7, "Te": -2.1}, "charges_of_unlike_sites_e": {"Sc1": 0.87, "Sc2": 0.62}, "mean_basin_volumes_Å3": {"Sc": 19.3, "Te": 37.1}}, "structure": {"cell": {"a": 3.765, "b": 11.273, "c": 8.951}, "sites": [["Sc", "4c", 0, 0.055, 0.25], ["Sc", "8f", 0, 0.3661, 0.0369], ["Te", "4c", 0, 0.7651, 0.25]], "relaxed_in": "r²SCAN", "starting_structure": "a calculated one from the Alexandria database"}, "ground_state": {"method": "r²SCAN", "program": "our DFT code", "energy_above_hull_meV_per_atom": 20, "magnetic_order": "ferromagnetic", "kind_of_order_is_decided_in_this_method": false}, "notes_on_the_results": {"notes": ["The remaining notes are on the crystal's structure and ground state.", "The magnetic order is undecided, since the lowest states are too close to rank with confidence. DFT often gives a metal weak moments that the real one lacks, so this one's may not be real."]}, "run_times": {"this_property": ["Our DFT code, r²SCAN single point with Bader charges (8 atoms, 450 k-points, spin-polarised): 32 s on 16 vCPUs (AMD EPYC)."]}}